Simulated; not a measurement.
{"formula": "Sb2Te", "space_group": "Cmcm", "property": "electron–phonon coupling and superconductivity", "method": {"name": "An attempt at harmonic phonons and their coupling to the electrons by linear response in r²SCAN, without spin–orbit coupling, and then at the isotropic Eliashberg equations, with an assumed μ* of 0.13, the conventional value (arXiv:cond-mat/9604124), which we take at the phonons' root mean square energy", "program": "dft", "known_error": "In our tests, several metals that have been made had an imaginary phonon in PBEsol, and of the 48 that didn't, three had one in r²SCAN."}, "notes": ["The DFT code relaxed the crystal again in r²SCAN, where its volume is 1.8% larger and its cell's proportions change by 4%. Linear response gave its harmonic phonons and their coupling to the electrons, on a mesh that stands for a supercell 11 Å wide. The electrons' smearing of 0.4 eV, with which the phonons were calculated, can hide a weak charge-density wave. For the sums over the Fermi surface, the phonons and their coupling were interpolated onto a much denser mesh.", "The second relaxation and the linear response have no dispersion forces."], "caution": "Some of these results are doubtful; see the notes after them.", "values": {"electron_phonon_coupling_lambda": null, "superconducting_temperature_K": null}, "structure": {"cell": {"a": 4.396, "b": 13.398, "c": 6.166}, "sites": [["Sb", "4c", 0, 0.0095, 0.25], ["Sb", "4c", 0, 0.6616, 0.25], ["Te", "4c", 0, 0.3356, 0.25]], "relaxed_in": "r²SCAN+rVV10", "starting_structure": "a calculated one from the Alexandria database"}, "ground_state": {"method": "r²SCAN+rVV10", "program": "dft", "energy_above_hull_meV_per_atom": 84, "magnetic_order": "none"}, "notes_on_the_results": {"notes": ["No value is given. In r²SCAN it has an imaginary harmonic phonon, of 3.8i meV at q = (0, 1, 0) in the reciprocal axes of the cell that is given. The crystal may distort, or be held by its atoms' own motion, or the functional may be wrong. A mode this small can also come from too few k-points. In that phonon, Te has 56% of the atoms' mean square displacement and Sb 44%. That displacement is 100% along c. Of the mean square motion between Te and its nearest neighbours (Sb), 13% is along the bonds and the rest across them. There were 3 runs, in which the phonons' mesh, the k-points and the Fermi surface's mesh stood for supercells of the following widths. At 11, 34 and 91 Å, some phonons came out imaginary between the calculated wavevectors, and λ was 0.88. At 13, 39 and 103 Å, a calculated phonon was imaginary, at 1.7i meV. At 18, 37 and 111 Å, a calculated phonon was imaginary, at 3.8i meV. The last run that gave numbers is the one at 11, 34 and 91 Å.", "The run's numbers follow all the same. They may be far off.", "Coupling: λ = 0.88, with 0.53 states per eV per atom at r²SCAN's Fermi level. The phonons that couple have a logarithmic mean of 9.2 meV and a root mean square of 10.0 meV, so λ⟨ω²⟩ = 89 meV². That product goes inversely as the mass of the atoms that move, so it weighs light atoms most, and compares the strength of scattering only between crystals of like masses. The highest phonon is 16.6 meV.", "Phonons under 9.1 meV give half of λ. By wavevector, the 41% of the zone that couples most strongly gives half. The three lowest of the 18 branches give 19%. By the atoms that move, Sb gives 0.55 and Te gives 0.34.", "Transition: the isotropic Eliashberg equations give 4.9 K with an assumed repulsion of μ* = 0.13 at the phonons' root mean square energy, 6.1 K with 0.10 and 3.9 K with 0.16. McMillan's formula gives 5.0 K, and Allen and Dynes's 5.2 K.", "The anisotropic equations, which let the gap vary over the Fermi surface as it can in a clean crystal, and follow the density of states away from the Fermi level, give 5.1 K. At a quarter of that temperature, the middle 90% of the states at the Fermi level have gaps of 0.66 to 0.92 meV, a spread of 32% of their mean.", "The coupling makes the electrons 1 + λ = 1.88 times as heavy, and with that their heat capacity over the temperature is γ = 7.09 mJ/(mol K²) per formula unit. The bands alone give a plasma energy of E = 6.8 eV and a Fermi speed of v = 1.02 × 10⁶ m/s, in the mean over directions. Without defects, the London penetration depth is then ħc√(1 + λ)/E = 40 nm. Mitrović's fit gives a superconducting gap of Δ = 0.793 meV for the isotropic transition, and so a coherence length of ħv/(πΔ(1 + λ)) = 143 nm.", "With an eighth of the points on the mesh for the Fermi surface, λ comes out within 1%, and the transition within 0.1 K. The full mesh's density of states is within 3% of the converged one. These numbers are from the run at 11, 34 and 91 Å. At q = (0, 0, 0.5), q = (0, 1, 0), q = (0.5, 0.5, 0) and q = (0.5, 0.5, 0.5) in the reciprocal axes of the cell that is given, where a distortion would double the primitive cell, the phonons are merely interpolated, so an instability there could be missed. The usual correction of the interpolated phonons, from a finer mesh of k-points, couldn't be had, so they are interpolated plainly, which can put λ a fifth or more off.", "The remaining notes are on the crystal's structure and ground state.", "Another structure of this formula, one from the Materials Project in space group P-3m1, whose strongest bonds, judged by their lengths, form layers, lies 80 meV per atom below the crystal."]}, "run_times": {"this_property": ["r²SCAN single point (6 atoms, 48 k-points): 4 s on 4 vCPUs (Intel Xeon).", "r²SCAN relaxation (6 atoms, 192 k-points, 5 steps): 16 s on 4 vCPUs (Intel Xeon).", "r²SCAN relaxation (6 atoms, 480 k-points, 10 steps): 9 s on 16 vCPUs (AMD EPYC).", "r²SCAN DFPT electron–phonon coupling with its ground state, Boltzmann resistivity and Eliashberg equations (6 atoms, 162 k-points, 6-point q-mesh, 3,072-point fine k- and q-mesh): 30 min on 60 vCPUs (Intel Xeon).", "r²SCAN DFPT electron–phonon coupling with its ground state, Boltzmann resistivity and Eliashberg equations, completed despite an imaginary phonon (6 atoms, 405 k-points, 15-point q-mesh, 7,680-point fine k- and q-mesh): 15 min on 60 vCPUs (Intel Xeon).", "r²SCAN DFPT electron–phonon coupling with its ground state, Boltzmann resistivity and Eliashberg equations, stopped early after an imaginary phonon (6 atoms, 288 k-points, 36-point q-mesh): 3.8 min on 60 vCPUs (Intel Xeon).", "Together these used 49 vCPU-hours."]}}